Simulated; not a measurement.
{"material": "amorphous Si₉₃Al₇ oxynitride with 37% N", "family": "silicate glasses and oxynitrides", "design": {"base": "Si", "second": "Al", "second_percent": 7, "third": null, "third_percent": 0, "fourth": null, "fourth_percent": 0, "nitrogen": 37}, "nominal_atomic_percent": {"Al": 2.63, "N": 23.08, "O": 39.3, "Si": 34.99}, "method": "One cell of this glass, which learned potentials quenched from the melt and DFT then relaxed. One cell's values scatter about the glass's. Springs kept the hot anions from pairing. So fast a quench leaves more disorder than a real glass has, and the composition may really crystallise or unmix. VASP then calculated the cells in r²SCAN+rVV10 at one k-point, without spin. A cell counts as relaxed if no force is over 0.15 eV/Å. A learned potential proposes how the ions follow a strain or a field, and directions in which it slides are pinned. That can leave one cell's modulus a fifth too high. The moduli are Voigt's averages, an upper bound. Neighbours are counted within 1.32 times the cation's usual distance to its three nearest anions, and their means are over the cations. The mean bond length averages each kind of bond's median. The formation energy is from the elements' crystals and molecules, whose runs had their own cutoff and k-meshes, with no correction. The electrons' responses are plain r²SCAN's. The spectrum is of independent electrons on a finer mesh, with the empty bands raised by HSE06's shift. Tauc's line is fitted where α is 30,000 to 200,000 per cm, and no gap is given where it ends well below the cells' lowest transitions. The index is at 633 nm, from ε∞ in a finite field, with that spectrum's dispersion.", "check_against_measurements": {"summary": "Against measurements on dense films and bulk glasses of oxides and oxynitrides, this method's mean error, and its root-mean-square error in a change, were: density 1% low and 5% (45 cases); Young's modulus 18% low and 21% (29 cases); index 1% high and 3% (34 cases); dielectric constant κ 3% low and 37% (76 cases); Tauc gap 13% low and 23% (31 cases, and 1 with no value). Over amorphous materials of all sorts, they were 1% high and 2% for 50 bond lengths, and 1% high and 13% for 53 coordination numbers. No formation energy or thermal conductivity was compared.", "properties": {"density": {"bar": "met", "least_change_taken_as_resolved": "12%"}, "Young's modulus": {"bar": "missed, with an error in a change of 21% (23% among films), against a bar of 11% and 64% for predicting no change", "least_change_taken_as_resolved": "26%"}, "refractive index": {"bar": "missed, with an error in a change of 4.1% among films, against a bar of 3.5% and 19% for predicting no change", "least_change_taken_as_resolved": "7%"}, "dielectric constant κ": {"bar": "missed, with an error in a change of 37% (45% among films), against a bar of 15% and 90% for predicting no change", "least_change_taken_as_resolved": "57%"}, "Tauc gap": {"bar": "missed, with an error in a change of 23%, against a bar of 9% and 39% for predicting no change", "least_change_taken_as_resolved": "26%"}, "mean bond length": {"bar": "missed, with an error in a change of 2.7% among films, against a bar of 2% and 22% for predicting no change", "least_change_taken_as_resolved": "4%"}, "mean coordination number": {"bar": "missed, with an error in a change of 13% (15% among films), against a bar of 10% and 69% for predicting no change", "least_change_taken_as_resolved": "17%"}}}, "atoms_in_the_cell": {"Al": 3, "N": 23, "O": 40, "Si": 35}, "density_g_per_cm3": 2.623, "youngs_modulus_gpa": 130.079, "mean_coordination": 4.026, "mean_bond_length_angstrom": 1.684, "formation_energy_ev_per_atom": -2.167, "static_dielectric_constant": 5.772, "refractive_index": 1.687, "tauc_gap_ev": 5.468, "bulk_modulus_gpa": 90.015, "shear_modulus_gpa": 51.653, "electronic_dielectric_constant": 2.796, "hse06_gap_between_levels_at_gamma_ev": 3.727, "failures": [], "structure_from_the_learned_potential": {"cubic_cell_side_angstrom": 10.873, "positions_angstrom": {"Al": [[1.952, 9.843, 6.653], [4.817, 2.357, 7.837], [4.188, 5.222, 9.323]], "N": [[0.963, 10.385, 5.185], [0.758, 0.154, 7.537], [10.601, 2.051, 5.589], [8.913, 9.876, 9.119], [6.065, 3.775, 1.219], [10.406, 7.332, 9.578], [5.917, 5.457, 9.817], [3.194, 1.767, 1.354], [9.274, 2.953, 0.63], [6.297, 9.753, 5.283], [9.226, 3.079, 7.801], [5.014, 0.251, 3.368], [7.332, 8.016, 9.178], [7.751, 6.074, 0.437], [10.222, 5.599, 1.457], [10.394, 4.384, 9.848], [10.269, 1.385, 9.667], [0.649, 7.931, 1.345], [1.051, 3.819, 1.489], [6.631, 10.591, 7.534], [10.473, 4.361, 3.862], [9.133, 0.11, 0.974], [4.038, 10.518, 0.594]], "O": [[7.182, 1.25, 5.134], [3.878, 6.641, 8.427], [4.508, 1.681, 9.436], [10.371, 9.824, 3.052], [2.15, 7.865, 10.034], [1.092, 4.171, 6.414], [7.704, 5.401, 7.704], [3.719, 9.973, 6.576], [7.703, 9.958, 3.044], [2.012, 8.339, 7.5], [8.974, 7.767, 7.222], [7.52, 1.801, 2.301], [4.857, 1.295, 6.134], [1.038, 2.712, 8.157], [10.062, 1.774, 2.964], [3.551, 4.023, 2.538], [6.305, 3.146, 7.511], [0.309, 9.83, 10.339], [5.088, 5.998, 1.983], [6.294, 10.27, 10.18], [7.727, 3.551, 9.668], [8.693, 5.667, 5.429], [3.649, 4.649, 0.01], [2.128, 0.983, 9.809], [5.605, 2.849, 3.817], [3.301, 7.894, 1.845], [1.656, 2.519, 3.627], [10.278, 5.643, 7.503], [1.638, 8.338, 3.813], [4.18, 9.112, 9.103], [2.237, 10.598, 2.784], [5.453, 7.982, 0.302], [1.758, 6.009, 2.99], [8.644, 6.555, 3.139], [9.158, 10.645, 6.116], [8.805, 8.318, 1.289], [1.614, 5.358, 8.74], [3.573, 3.81, 7.982], [7.778, 4.144, 3.437], [5.63, 8.424, 2.915]], "Si": [[0.691, 8.253, 10.636], [5.213, 10.394, 6.491], [3.635, 0.278, 2.179], [4.508, 4.59, 1.375], [2.342, 2.985, 2.192], [8.922, 5.157, 3.928], [3.51, 1.131, 10.634], [8.883, 6.187, 6.903], [0.013, 5.772, 9.0], [10.719, 0.361, 6.087], [0.53, 5.085, 2.591], [0.053, 2.67, 4.004], [9.048, 9.699, 2.134], [10.492, 4.149, 0.639], [7.571, 10.763, 6.002], [6.957, 4.573, 10.852], [9.075, 8.173, 8.833], [7.669, 3.808, 7.969], [0.864, 1.136, 8.851], [6.752, 3.167, 2.678], [1.035, 9.823, 3.632], [3.017, 7.964, 8.675], [6.66, 6.926, 10.251], [10.692, 3.127, 6.88], [5.628, 1.436, 4.577], [6.169, 9.795, 3.569], [4.909, 9.497, 10.483], [9.034, 1.667, 1.703], [7.21, 9.774, 8.946], [9.826, 10.726, 10.3], [1.965, 4.101, 7.783], [9.459, 2.932, 9.677], [1.799, 7.546, 2.41], [8.939, 6.701, 1.534], [4.826, 7.545, 1.863]]}}, "structure_relaxed_by_dft": {"cubic_cell_side_angstrom": 10.865, "positions_angstrom": {"Al": [[1.948, 9.833, 6.64], [4.811, 2.35, 7.823], [4.184, 5.209, 9.309]], "N": [[0.951, 10.378, 5.179], [0.778, 0.167, 7.53], [10.594, 2.056, 5.587], [8.905, 9.866, 9.119], [6.053, 3.753, 1.22], [10.411, 7.339, 9.566], [5.913, 5.43, 9.814], [3.201, 1.765, 1.358], [9.266, 2.953, 0.626], [6.304, 9.745, 5.276], [9.219, 3.095, 7.792], [5.011, 0.246, 3.377], [7.325, 8.006, 9.18], [7.751, 6.061, 0.435], [10.224, 5.604, 1.455], [10.384, 4.394, 9.841], [10.25, 1.39, 9.648], [0.645, 7.942, 1.351], [1.05, 3.819, 1.496], [6.623, 10.569, 7.535], [10.46, 4.358, 3.865], [9.132, 0.113, 0.971], [4.029, 10.507, 0.595]], "O": [[7.176, 1.253, 5.142], [3.889, 6.644, 8.431], [4.505, 1.66, 9.417], [10.358, 9.808, 3.052], [2.161, 7.867, 10.036], [1.104, 4.176, 6.396], [7.702, 5.405, 7.722], [3.715, 9.943, 6.544], [7.706, 9.949, 3.042], [2.002, 8.335, 7.502], [8.963, 7.763, 7.21], [7.518, 1.792, 2.317], [4.847, 1.29, 6.142], [1.029, 2.723, 8.151], [10.064, 1.765, 2.963], [3.55, 4.024, 2.542], [6.294, 3.143, 7.498], [0.318, 9.835, 10.329], [5.084, 5.991, 1.973], [6.298, 10.264, 10.19], [7.716, 3.526, 9.659], [8.663, 5.632, 5.437], [3.639, 4.635, 0.003], [2.115, 1.016, 9.823], [5.593, 2.85, 3.828], [3.3, 7.895, 1.84], [1.66, 2.523, 3.633], [10.28, 5.643, 7.487], [1.649, 8.342, 3.814], [4.18, 9.124, 9.086], [2.229, 10.603, 2.779], [5.435, 7.966, 0.285], [1.756, 6.014, 2.99], [8.653, 6.559, 3.146], [9.152, 10.637, 6.124], [8.799, 8.31, 1.28], [1.624, 5.353, 8.734], [3.575, 3.804, 7.975], [7.765, 4.147, 3.426], [5.632, 8.425, 2.889]], "Si": [[0.698, 8.257, 10.632], [5.211, 10.361, 6.489], [3.636, 0.278, 2.182], [4.505, 4.578, 1.37], [2.343, 2.982, 2.194], [8.91, 5.151, 3.929], [3.511, 1.134, 10.631], [8.874, 6.18, 6.898], [0.02, 5.77, 8.989], [10.712, 0.368, 6.087], [0.531, 5.083, 2.595], [0.053, 2.669, 4.006], [9.043, 9.693, 2.123], [10.486, 4.152, 0.635], [7.566, 10.754, 6.007], [6.958, 4.553, 10.853], [9.071, 8.167, 8.823], [7.659, 3.804, 7.958], [0.86, 1.145, 8.849], [6.738, 3.157, 2.681], [1.032, 9.823, 3.626], [3.021, 7.965, 8.67], [6.657, 6.898, 10.23], [10.676, 3.146, 6.864], [5.619, 1.436, 4.585], [6.172, 9.786, 3.564], [4.905, 9.494, 10.475], [9.029, 1.669, 1.705], [7.201, 9.762, 8.95], [9.82, 10.726, 10.287], [1.971, 4.102, 7.769], [9.447, 2.939, 9.666], [1.801, 7.548, 2.41], [8.933, 6.692, 1.533], [4.824, 7.537, 1.849]]}}, "run_times": ["melt and quench on the learned potential PET-MAD-S 1.6 (with VASP's single points, to correct its pressure), 6 runs (96 to 101 atoms): 6,114 to 8,277 s each on 4 vCPUs (AMD EPYC).", "r²SCAN+rVV10 relaxation in VASP, 6 runs (96 to 101 atoms): 213 to 512 s each on 16 vCPUs (AMD EPYC).", "r²SCAN response to a field in VASP, 4 runs (101 atoms): 1,028 to 1,506 s each on 16 vCPUs (AMD EPYC).", "r²SCAN response to a field in VASP (again, by damped steps, as the Born charges had missed their sum rule), 2 runs (101 atoms): 1,107 to 2,225 s each on 16 vCPUs (AMD EPYC).", "r²SCAN+rVV10 force constants in VASP, 4 runs (101 atoms): 440 to 708 s each on 16 vCPUs (AMD EPYC).", "r²SCAN+rVV10 elastic constants in VASP, 6 runs (96 to 101 atoms): 576 to 1,299 s each on 16 vCPUs (AMD EPYC, Intel Xeon).", "HSE06 levels in VASP, 4 runs (101 atoms): 117 to 405 s each on 16 vCPUs (AMD EPYC).", "r²SCAN optical spectrum in VASP, 4 runs (101 atoms): 381 to 745 s each on 16 vCPUs (AMD EPYC)."]}